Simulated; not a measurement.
{"formula": "BaSr3In", "space_group": "P2_1/c", "property": "pair of antisites", "of": {"defect": "Ba and Sr on each other's sites", "charge": 0}, "method": {"name": "r²SCAN supercell, relaxed in a fixed cell", "program": "dft", "known_error": "It wasn't checked against measurement; in our tests larger cells changed it by up to 0.52 eV, and may change it by more where the two atoms aren't neighbours or leave their sites."}, "notes": ["Two nearby atoms of unlike elements, from among Ba, In and Sr, were exchanged in a ferromagnetic supercell of 60 atoms that repeats every 9.3 Å, and all atoms were relaxed in the fixed cell.", "An element's sites are numbered in the order in which the structure lists them."], "caution": "The crystal's structure or ground state is in some doubt; see the notes after the results.", "values": {"energy_to_exchange_two_nearby_atoms_eV": -0.07}, "structure": {"cell": {"a": 9.284, "b": 9.193, "c": 11.897, "beta": 102.64}, "sites": [["Ba", "4e", 0.2116, 0.0208, 0.138], ["Sr", "4e", 0.0967, 0.6406, 0.9143], ["Sr", "4e", 0.2706, 0.529, 0.2524], ["Sr", "4e", 0.4356, 0.2039, 0.4722], ["In", "4e", 0.0704, 0.2597, 0.8647]], "relaxed_in": "r²SCAN", "starting_structure": "a calculated one from the Alexandria database"}, "ground_state": {"method": "r²SCAN", "program": "dft", "energy_above_hull_meV_per_atom": 42, "magnetic_order": "ferromagnetic", "kind_of_order_is_decided_in_this_method": false}, "notes_on_the_results": {"notes": ["The cheapest pair that stays exchanged is Ba–Sr2 (4.86 Å), whose exchange takes −0.07 eV. Since that is below zero, the crystal is lower with some atoms exchanged than in this order.", "The mean distance to the atoms that were nearest to each site goes from 3.88 to 3.85 Å with Sr on Ba's site (2 Sr and 3 In, which end at 3.60 to 4.08 Å) and from 3.82 to 3.88 Å with Ba on Sr2's site (2 Sr and 2 In, which end at 3.72 to 4.07 Å).", "It changes the crystal's net moment by −3.97 μB.", "A learned potential (PET-OMat) gave DFT its first guesses, and found no other low minimum by pushing the atoms around this pair, leaving aside any in which it goes back. Also relaxed: Ba–Sr3 (4.40 Å), 0.03 eV higher; Ba–Sr1 (4.38 Å), 0.04 eV higher; Ba–Sr2 (4.70 Å), 0.07 eV higher; another Ba–Sr2 (4.70 Å), 0.07 eV higher; Ba–Sr1 (3.96 Å), 0.07 eV higher; Ba–Sr2 (4.76 Å), 0.08 eV higher; Ba–Sr2 (4.72 Å), 0.08 eV higher; Ba–Sr1 (4.18 Å), 0.08 eV higher; Ba–Sr3 (4.05 Å), 0.09 eV higher; In–Sr1 (3.46 Å), 0.72 eV higher; In–Sr1 (3.52 Å), 0.88 eV higher; In–Sr3 (3.37 Å), 0.88 eV higher; and 1 more. Part of that comparison is only on the relaxation's coarser k-points. Ba–In (3.67 Å), In–Sr2 (3.66 Å) and Ba–In (3.82 Å) don't count, since on relaxing one of the two atoms goes back to its own site. Further pairs were relaxed only with that potential, which puts In–Sr1 (3.55 Å) higher, though it can misrank them, but can't rule out Ba–In (3.90 Å).", "The remaining notes are on the crystal's structure and ground state.", "The magnetic order is undecided, since a rougher run with opposed spins, which are slight within the atomic spheres, ended near or below parallel spins and wasn't followed up. DFT often gives a metal weak moments that the real one lacks, so this one's may not be real."]}, "run_times": {"this_property": ["The learned potential PET-OMat, relaxations of a supercell with an antisite pair (60 atoms, 19 defect positions): 1.9 min on 16 vCPUs (AMD EPYC).", "r²SCAN relaxation in a fixed cell, 17 runs (60 atoms, 6 k-points, spin-polarised): from 4.8 min (4 steps) to 2.9 h (27 steps) on 16 vCPUs, summing to 11 h.", "r²SCAN single point, 2 runs (20 atoms, spin-polarised): 71 s (18 k-points) and 5.3 min (180 k-points) on 16 vCPUs (Intel Xeon).", "r²SCAN single point, 6 runs (60 atoms, 60 k-points, spin-polarised): 45 to 87 min each on 32 vCPUs (Intel Xeon), summing to 6.5 h.", "r²SCAN single point, unfinished, 3 runs (60 atoms, 60 k-points, spin-polarised): 5.0 h each on 32 vCPUs (Intel Xeon), summing to 15 h.", "Together these used 872 vCPU-hours.", "Its runs, timed or not, include those on the perfect crystal."]}}